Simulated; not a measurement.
{"formula": "CaGa2As2", "space_group": "R-3m", "property": "relaxed structure and formation energy", "method": {"name": "r²SCAN", "program": "dft", "known_error": "On compounds other than oxides and halides in our tests, it missed measured formation enthalpies by 0.06 eV per atom and volumes by 1.6% on average. Its competing phases and elements may have used any of our builds. Put on one zero, their energies agreed within 0.13 meV per atom in nine of ten, but about one magnetic run in fifty ended in another state."}, "notes": ["A learned potential took the relaxation's first steps, and DFT finished it. No distortion of lower symmetry was looked for, except any that an order of spins or orbitals brings, so the crystal may be unstable against one.", "The hull is built from a list of measured and predicted phases of these elements, in the same method. Most of those were relaxed by a learned potential and then loosely by DFT, which in a few left the potential's cell as it was.", "The formation energy is relative to fcc Ca, α-Ga and black As (not its usual form)."], "caution": "Some of these results are doubtful; see the notes after them.", "structure": {"cell": {"a": 3.987, "c": 24.966}, "sites": [["Ca", "3a", 0, 0, 0], ["Ga", "6c", 0, 0, 0.4513], ["As", "6c", 0, 0, 0.2564]], "relaxed_in": "r²SCAN", "before_relaxation": {"source": "a calculated one from the Materials Project", "space_group": "R-3m", "cell": {"a": 3.989, "c": 24.994}, "sites": [["Ca", "3a", 0, 0, 0], ["Ga", "6c", 0, 0, 0.4513], ["As", "6c", 0, 0, 0.2563]]}}, "values": {"formation_energy_eV_per_atom": -0.776, "energy_above_hull_meV_per_atom": 0, "cohesive_energy_eV_per_atom": 3.48, "band_gap_eV": 0.18, "gap_is_direct": false, "least_direct_gap_eV": 0.23, "density_g_per_cm3": 4.77, "volume_Å3_per_atom": 22.92, "magnetic_order": "none", "dimensions_of_bonding": 3, "is_polar": false, "nearest_neighbours_Å": {"Ga–Ga": 2.43, "Ga–As": 2.52, "Ca–As": 3.0}, "neighbours": {"Ca": "6 As at 3.00 Å [CaAs₆ octahedron, angles 83 to 97°]", "Ga": "1 Ga at 2.43 Å and 3 As at 2.52 Å [GaAs₃, with angles of 105°]", "As": "3 Ga at 2.52 Å and 3 Ca at 3.00 Å"}, "shortest_distances_of_other_pairs_Å": {"Ca–Ga": 3.74, "Ca–Ca": 3.99}, "lowest_mixture_of_other_formulas": [{"formula": "CaGaAs", "space_group": "Cmcm", "share_of_atoms": 0.6, "formation_energy_eV_per_atom": -0.956, "structure_is_by_analogy": true}, {"formula": "GaAs", "space_group": "F-43m", "share_of_atoms": 0.4, "formation_energy_eV_per_atom": -0.454, "structure_is_from": "the Materials Project"}], "energy_above_that_mixture_meV_per_atom": -21}, "measured": ["Measured on CaGa2As2 (trigonal): density 4.793 g/cm³ (200 K, calculated from X-ray cell)."], "notes_on_the_results": {"notes": ["With a gap as narrow as this crystal's, r²SCAN can put the wrong valley lowest, as it does in Ge.", "Through its 6 As, Ca shares edges with 6 Ca and 6 Ga, and corners with 6 Ga. Through its 3 As, Ga shares edges with 3 Ca, and corners with 3 Ca and 6 Ga (Ga–As–Ga 105°).", "Another structure of this formula, one built by analogy with a form of CaGa₂P₂, in space group P6_3/mmc, lies 2 meV per atom below the crystal, which counts as a tie, and has nearly the same volume.", "The relaxed crystal is itself among the listed phases, one from the Materials Project, and the Materials Project or the COD lists a sample in its space group.", "No moments survive from a start with parallel spins.", "The band gap is indirect, from the zone-boundary point k = (0, 0, 1.5) to the zone-boundary point k = (0.5, 0, 0.5). The least direct gap lies at the zone-boundary point k = (0, 0, 1.5). Here k is in the reciprocal axes of the conventional cell.", "In r²SCAN, a gap as narrow as this crystal's is often half the real one, or less."]}, "run_times": {"relaxation_and_ground_state": ["r²SCAN single point, 2 runs (5 atoms): 7 s (100 k-points, spin-polarised) and 7 s (392 k-points) on 4 vCPUs (Intel Xeon).", "r²SCAN relaxation (5 atoms, 100 k-points, 5 steps): 15 s on 4 vCPUs (AMD EPYC 7R43).", "r²SCAN single point with band energies, 3 runs (5 atoms, 242 k-points): from 5 s (bands at 34 k-points) to 14 s (bands at 150 k-points) on 4 vCPUs, summing to 24 s.", "Together these used 3.5 vCPU-minutes."]}}